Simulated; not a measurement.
{"formula": "FeAl5", "space_group": "Pmma", "property": "Bader charges", "method": {"name": "r²SCAN, with Bader's analysis of the density", "program": "our DFT code", "known_error": "In our tests on over 100 crystals, our DFT code's and VASP's mean charges of an element differed by 0.01 e in the median, and by about 0.3 e at most, in perchlorates, where our DFT code's match a calculation with all the electrons."}, "notes": ["Sites are numbered by element in the order of the structure's list, and are given only where an element's atoms differ by 0.05 e or more.", "A Bader charge is not an oxidation state: in a salt it's usually smaller, and in an alloy it also counts how the atoms share the space.", "Our own script averages the atoms' charges, and gives any maximum of the density on a bond between two like atoms of a non-metal or metalloid to those atoms.", "Electrons between the atoms, as in an electride, count as an atom's unless the density has a maximum there.", "The remaining notes are on the crystal's structure and ground state.", "r²SCAN puts the magnetic metals Cr, Fe and Co too low in energy beside many of their compounds, so one that has been made can seem unstable, most of all where that element is among its competing phases.", "r²SCAN can give a metal moments that are too large, or that the real one lacks, and can choose the wrong order."], "caution": "The crystal's structure or ground state is in some doubt; see the notes after the results.", "values": {"mean_charges_e": {"Fe": -3.99, "Al": 0.8}, "charges_of_unlike_sites_e": {"Al1": 1.21, "Al2": 0.61, "Al3": 0.59, "Al4": 0.79}, "mean_basin_volumes_Å3": {"Fe": 28.1, "Al": 12.5}}, "structure": {"cell": {"a": 8.212, "b": 3.192, "c": 6.895}, "sites": [["Fe", "2e", 0.25, 0, 0.1886], ["Al", "2a", 0, 0, 0], ["Al", "2e", 0.25, 0, 0.5506], ["Al", "2f", 0.25, 0.5, 0.9035], ["Al", "4j", 0.0465, 0.5, 0.3143]], "relaxed_in": "r²SCAN", "starting_structure": "a calculated one from the Alexandria database"}, "ground_state": {"method": "r²SCAN", "program": "our DFT code", "energy_above_hull_meV_per_atom": 84, "magnetic_order": "antiferromagnetic"}, "notes_on_the_results": {"notes": ["The remaining notes are on the crystal's structure and ground state.", "Another structure of this formula, one from Alexandria in space group I4/mcm, lies 31 meV per atom below the crystal."]}, "run_times": {"this_property": ["Our DFT code, r²SCAN single point with Bader charges (12 atoms, 480 k-points, spin-polarised): 58 s on 16 vCPUs (AMD EPYC)."]}}